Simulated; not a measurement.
{"subject": "Segregation of N to the coincidence interface of Cu(111) with Ta-terminated trigonal Ta2N(0001)", "series": ["Guests at the coincidence interface of Cu(111) with Ta-terminated trigonal Ta2N(0001), in which the guest changes", "N at the interfaces of Cu (fcc), in which the other material or the faces that meet changes"], "method": "Plane-wave PAW r²SCAN, at a cutoff of 510 eV, with no spin–orbit coupling, zero-point energy or entropy. The periodic cell has 145 sites and one guest for every 0.72 nm² of the interface, 9.1 Å from its images. Its size is fixed, and its second interface, whose atoms are held, is 14.7 Å away across the Cu. The learned potential PET-MAD proposed forms at the interface from 68 starts. r²SCAN relaxed 6 of those forms, mostly the likeliest to be lowest. The perfect crystal, in a cell of 108 sites, was searched likewise. The starts had the guest both on sites and in holes, and an atom that it replaces goes to the perfect crystal. A guest beside a vacancy wasn't tried, and a large one may lie lower there. Nor was it tried on the sites of the Ta2N or inside that, where it may lie lower. Relaxations ran to 0.015 eV/Å, looser than the program's default, on 6 k-points with a Gaussian smearing of 0.25 eV. Each energy is a single point on 34 k-points, at a smearing of 0.15 eV, with a search for lower electronic states, extrapolated to no smearing. In those the program solves a few k-points and interpolates to the rest, which isn't its default, and the search's trials take a coarser mesh. The other cells' meshes are about as dense. The other methods are such single points on r²SCAN's lowest structures, scaled to their own volume of Cu: PBEsol (480 eV, lengths × 0.9964) and RPBE (480 eV, lengths × 1.0269). Neighbours are an element's atoms up to 1.25 times as far as its nearest. A segregation energy is a form's energy less that of the guest's lowest form in the perfect crystal, so a negative one means that the interface binds it. Whether the guest would dissolve or precipitate isn't tested.", "known_errors": "In our tests on 6 cases at interfaces, twice the area moved the lowest segregation energy by 0.04 eV on average (8% of the mean size, and at most 0.11 eV), and the change in the work of separation by 0.07 eV on average (8% of the mean size, and at most 0.18 eV). Harder searches on other potentials found a form over 0.05 eV lower, in the bulk or at the interface, in none of 20 random cases, and on the faces in 4 of 20. None of those tests had a compound wire or SiO2. ", "lab_check": "Too few measurements could be compared to pass or fail our segregation energies at interfaces. Against the only one, a loosely measured enthalpy at Al's interface with Al₂O₃, r²SCAN bound the guest too weakly, by 57% of the measured size.", "clean_interface": {"method": "r²SCAN", "surface_cells_of_wire_and_partner": [13, 9], "angle_between_their_shortest_lattice_vectors_deg": 13.9, "wire_strain_percent": 0, "partner_principal_strains_percent": [-1.2, -1.2], "wire_thickness_A": 14.7, "partner_thickness_A": 9.8, "wire_atoms_in_a_full_layer": 13, "wire_atoms_added_at_the_interface": 0, "wires_outer_layers": [{"atoms": 13, "spacing_from_the_partners_first_layer_A": 2.23}], "pairs_across_the_interface": {"Cu-N": {"shortest_A": 3.5}, "Cu-Ta": {"shortest_A": 2.48, "within_3.62_A": {"pairs_per_nm2": 51.4, "mean_A": 2.85}}}, "work_of_separation_J_m2": 3.96, "work_of_parting_one_layer_within_the_wire_J_m2": 2.92, "found_by": "learned potentials' searches over translations and the number of the wire's atoms, with the lowest forms relaxed in r²SCAN. The orientation and termination were chosen, and the interface was kept sharp."}, "in_the_perfect_crystal": [{"form": "interstitial", "r²SCAN": {"nearest_site_of_the_clean_cell_A": 1.79, "guest_to_neighbours_A": {"Cu": [1.91, 1.91, 1.91, 1.91, 1.91, 1.91]}, "guest_Voronoi_volume_A3": 7.0, "largest_move_of_the_host_A": 0.13, "guest_Bader_charge_e": -1.26}}, {"form": "off its site, with one Cu site left empty 1.6 Å away", "r²SCAN": {"site_without_the_guest": {"neighbours": "12 Cu at a mean 2.53 Å", "Voronoi_volume_A3": 11.4}, "guest_off_that_site_A": 1.63, "guest_to_neighbours_A": {"Cu": [1.88, 1.89, 1.89, 1.89, 1.98]}, "guest_Voronoi_volume_A3": 9.6, "largest_move_of_the_host_A": 0.1, "guest_Bader_charge_e": -1.16, "above_the_lowest_eV": 0.8}}], "at_the_interface": [{"form": "interstitial, on the plane", "such_places_per_nm2": 4.17, "r²SCAN": {"nearest_site_of_the_clean_cell_A": 1.31, "guest_to_neighbours_A": {"Cu": [1.97, 2.06, 2.06], "Ta": [2.07, 2.08, 2.11], "N": [2.56]}, "guest_Voronoi_volume_A3": 9.1, "largest_move_of_the_host_A": 0.72, "guest_Bader_charge_e": -1.51, "segregation_energy_eV": -2.63}}, {"form": "interstitial, on the plane", "such_places_per_nm2": 4.17, "r²SCAN": {"nearest_site_of_the_clean_cell_A": 1.63, "guest_to_neighbours_A": {"Cu": [1.92, 1.96, 2.15], "Ta": [2.04, 2.05, 2.07], "N": [2.52]}, "guest_Voronoi_volume_A3": 8.3, "largest_move_of_the_host_A": 0.31, "guest_Bader_charge_e": -1.56, "segregation_energy_eV": -2.4}}, {"form": "interstitial, on the plane", "such_places_per_nm2": 4.17, "r²SCAN": {"nearest_site_of_the_clean_cell_A": 1.49, "guest_to_neighbours_A": {"Cu": [2.02, 2.11, 2.14], "Ta": [2.05, 2.07, 2.11]}, "guest_Voronoi_volume_A3": 9.6, "largest_move_of_the_host_A": 0.61, "guest_Bader_charge_e": -1.58, "segregation_energy_eV": -2.36}}, {"form": "in place of Cu, on the plane", "such_places_per_nm2": 4.17, "r²SCAN": {"site_without_the_guest": {"neighbours": "9 Cu at a mean 2.57 Å and 2 Ta at a mean 2.71 Å", "Voronoi_volume_A3": 12.6}, "guest_off_that_site_A": 1.28, "guest_to_neighbours_A": {"Cu": [1.97, 2.01], "Ta": [2.03, 2.08, 2.11], "N": [2.57]}, "guest_Voronoi_volume_A3": 10.8, "largest_move_of_the_host_A": 0.6, "guest_Bader_charge_e": -1.49, "segregation_energy_eV": -2.36}}, {"form": "in place of Cu, on the plane (the roomiest site)", "such_places_per_nm2": 4.17, "r²SCAN": {"site_without_the_guest": {"neighbours": "9 Cu at a mean 2.56 Å and 2 Ta at a mean 2.74 Å", "Voronoi_volume_A3": 12.6}, "guest_off_that_site_A": 1.45, "guest_to_neighbours_A": {"Cu": [1.98, 1.99], "Ta": [2.0, 2.06, 2.12]}, "guest_Voronoi_volume_A3": 10.6, "largest_move_of_the_host_A": 0.92, "guest_Bader_charge_e": -1.58, "segregation_energy_eV": -2.23}}, {"form": "interstitial, 0.2 Å from the plane, towards the Ta2N", "such_places_per_nm2": 4.17, "r²SCAN": {"nearest_site_of_the_clean_cell_A": 1.68, "guest_to_neighbours_A": {"Cu": [1.95, 1.97], "Ta": [2.01, 2.02, 2.09]}, "guest_Voronoi_volume_A3": 9.1, "largest_move_of_the_host_A": 0.39, "guest_Bader_charge_e": -1.59, "segregation_energy_eV": -2.09}}], "lowest_form": {"segregation_energy_eV": {"r²SCAN": -2.63, "PBEsol": -2.56, "RPBE": -2.47}, "agreement": "The methods agree on the sign. In r²SCAN, PBEsol and RPBE the interface binds the guest. They span 0.16 eV, or 6% of the largest."}, "cohesion": {"method": "The cell is parted between its two materials by 13 Å of vacuum, with a dipole correction, and relaxed. The change in the work of separation is the guest's energy on the faces less that in its lowest form at the interface (Rice and Wang's measure), so a positive one strengthens it and a negative one embrittles it. This is ideal brittle parting, with no plasticity, and it matters only as far as the guest gathers there. r²SCAN relaxed 4 of the potential's forms on the faces. The two materials stay joined at the cell's second interface.", "lab_check": "This sort missed its lab check, of the sign of a guest's effect on adhesion. With the guest in the lowest form that counted on either face, r²SCAN (in some cases r²SCAN+rVV10) had the right sign in 12 of 13 cases where it lowers a measured adhesion, and in 6 of 11 where it raises one (3 of 11 before we found values on oxides' faces unsound, and stopped counting them). With the guest kept on the wire's face those were 9 of 13 and 9 of 11. Most of the measurements are loose, and a bare face can be far more reactive than a real one.", "doubts": ["Some of these results are doubtful; see the notes after them."], "with_the_guest_on_the_face_of_the_wire": {"form": "added, 1.0 Å beyond the outermost plane of the face of Cu", "r²SCAN": {"guest_to_neighbours_A": {"Cu": [1.82, 1.82, 1.82]}, "largest_move_of_the_host_A": 0.15, "guest_Bader_charge_e": -0.98, "change_in_work_function_eV": 0.26, "segregation_energy_eV": -0.68}, "change_in_work_of_separation_eV_per_guest": {"r²SCAN": 1.95, "PBEsol": 1.84, "RPBE": 1.77}, "at_this_coverage": {"r²SCAN": {"J_m2": 0.43, "percent_of_the_clean_work": 11.0}}, "agreement": "The methods agree on the sign. In r²SCAN, PBEsol and RPBE it raises the work of this parting, which isn't the easiest. They span 0.18 eV, or 9% of the largest."}, "with_the_guest_on_the_face_of_the_other_material": {"form": "added, 1.2 Å beyond the outermost plane of the face of Ta2N", "r²SCAN": {"guest_to_neighbours_A": {"Ta": [2.01, 2.01, 2.02], "N": [2.55]}, "largest_move_of_the_host_A": 0.14, "guest_Bader_charge_e": -1.48, "change_in_work_function_eV": 0.1, "segregation_energy_eV": -4.45}, "change_in_work_of_separation_eV_per_guest": {"r²SCAN": -1.82, "PBEsol": -1.82, "RPBE": -1.76}, "at_this_coverage": {"r²SCAN": {"J_m2": -0.41, "percent_of_the_clean_work": -10.2}}, "agreement": "The methods agree on the sign. In r²SCAN, PBEsol and RPBE it lowers the work of separation of the interface. They span 0.06 eV, or 3% of the largest."}, "notes_on_the_results": {"doubts": ["The clean Cu parts more easily within itself, so this isn't where the joint would break, and its own atoms may also gain by staying on the other face."]}}, "structure": {"about": "The lowest form at the interface, relaxed in r²SCAN, in Å, from the guest outwards. The interface is normal to z.", "cell": [[8.849, 2.19, 0.0], [-6.321, 6.569, 0.0], [0.0, 0.0, 24.458]], "atoms": "N 0.00 0.00 0.00; Cu -1.11 0.82 -1.40; Cu 1.48 0.55 -1.32; Cu -0.02 -1.52 -1.39; Ta 0.39 -1.68 1.15; Ta 1.19 1.24 1.17; Ta -1.71 0.49 1.13; N -0.06 0.02 2.56; Cu -2.51 -1.32 -1.10; Cu 0.27 2.91 -1.01; Cu 2.50 -1.74 -1.06; Cu 0.21 1.41 -3.30; Cu -1.18 -0.78 -3.33; Cu 1.41 -0.87 -3.29; Ta 3.36 -0.93 1.23; Ta -2.58 -2.44 1.22; Ta -0.91 3.43 1.24; Cu -2.34 2.86 -0.99; Cu -3.66 0.81 -1.00; N 2.04 -2.15 2.51; N 2.87 0.77 2.51; Cu -1.31 -3.54 -1.00; N -0.88 -2.88 2.50; N 0.79 2.93 2.52; N -2.98 -0.69 2.50; N -2.15 2.18 2.51; Cu 2.69 2.74 -0.99; Cu 3.88 0.58 -1.01; Cu 1.13 -3.75 -1.02; Ta 1.64 -0.46 3.81; Ta -1.33 -1.19 3.80; Ta -0.48 1.74 3.81; Cu -2.43 1.40 -3.25; Cu 2.71 1.38 -3.21; Cu 0.11 -3.04 -3.22; Cu -1.10 3.55 -3.08; Ta -4.68 -0.22 1.22; Ta -3.83 2.71 1.21; Cu -3.69 -0.79 -3.16; Cu -2.43 -2.97 -3.11; Cu 1.44 3.58 -3.11; Cu 3.90 -0.86 -3.09; Cu 2.64 -3.06 -3.14; Ta 0.79 -3.38 3.78; Ta 2.47 2.47 3.79; Ta -3.43 1.00 3.79; Cu 0.18 -0.11 -5.30; Cu 5.10 -1.52 -0.93; Cu -1.10 2.09 -5.27; N 5.00 -1.43 2.53; Cu -2.38 -0.10 -5.30; Cu -1.10 -2.32 -5.26; Cu 1.46 2.10 -5.27; N -5.11 1.49 2.50; Cu 2.72 -0.11 -5.25; Cu 1.44 -2.32 -5.26; Ta 3.73 -2.64 3.79; Ta 4.58 0.28 3.79; Cu -4.93 1.37 -3.13; Ta 0.35 -1.67 6.14; Ta 1.19 1.25 6.15; Ta -1.77 0.52 6.15; Cu -3.63 2.09 -5.26; Cu 3.97 -2.31 -5.18; Ta 3.30 -0.93 6.14; Ta -2.61 -2.39 6.14; Ta -0.92 3.44 6.13; Cu -4.88 -0.10 -5.24; Ta -6.80 1.95 1.22; Cu 5.23 -0.12 -5.19; N -0.08 0.04 7.40; Cu -1.05 0.61 -7.32; Cu 0.21 -1.60 -7.30; Cu 1.48 0.60 -7.31; Ta -3.87 2.71 6.14; Ta -4.71 -0.21 6.16; Cu -2.31 -1.60 -7.29; Cu 0.21 2.79 -7.32; Ta 6.68 -1.91 3.79; Cu 2.75 -1.60 -7.29; N 2.03 -2.16 7.40; N -0.93 -2.88 7.40; N 0.77 2.96 7.39; N 2.89 0.77 7.44; N -2.19 2.22 7.39; N -3.04 -0.67 7.44; Cu -3.58 0.61 -7.31; Cu -2.32 2.80 -7.31; Cu 2.74 2.79 -7.30; Cu -1.06 -3.79 -7.29; Cu -6.14 2.07 -5.23; Cu 4.02 0.59 -7.28; Cu 6.50 -2.31 -5.18; Ta 1.60 -0.46 8.69; Ta -1.33 -1.17 8.69; Ta -0.51 1.75 8.70; N 4.97 -1.42 7.39; Cu 5.27 -1.60 -7.27; N -5.15 1.48 7.44; Cu -4.85 2.79 -7.31; Ta 0.75 -3.36 8.69; Ta -6.82 1.98 6.14; Ta 2.40 2.45 8.75; Cu -0.99 -0.89 -9.34; Ta -3.45 1.07 8.75; Cu 0.26 1.31 -9.38; Cu 1.51 -0.90 -9.34; Cu -2.26 1.32 -9.36; Cu 2.78 1.30 -9.32; Ta 3.72 -2.63 8.70; Cu 0.24 -3.06 -9.35; Ta 4.60 0.25 8.75; Cu -3.52 -0.89 -9.31; Cu -1.01 3.50 -9.40; Cu -2.28 -3.07 -9.36; Cu 1.51 3.51 -9.37; Cu 4.04 -0.90 -9.34; Cu 2.78 -3.07 -9.38; Cu -4.80 1.33 -9.33; Cu -0.96 0.38 10.92; Cu 0.34 -1.66 10.88; Cu 1.49 0.74 10.96; Ta 6.66 -1.92 8.70; Cu 0.43 2.90 10.88; Cu -2.32 -1.87 10.96; Cu -2.07 2.55 10.88; Cu 2.76 -1.56 10.92; Cu 0.31 -0.18 -11.44; Cu -2.18 -0.22 -11.35; Cu -0.78 -3.81 10.92; Cu -3.40 0.29 11.13; Cu 2.75 -0.19 -11.36; Cu -0.91 2.00 -11.48; Cu 1.58 2.08 -11.41; Cu -0.97 -2.35 -11.44; Cu 1.55 -2.37 -11.45; Cu 3.90 0.60 11.13; Cu -3.45 1.96 -11.41; Cu -4.47 2.70 10.96; Cu 5.20 -1.68 10.88; Cu -4.76 -0.18 -11.28; Cu 4.05 -2.40 -11.48; Cu 5.29 -0.19 -11.40; Cu -5.80 0.69 11.13; Cu -6.01 2.08 -11.36; Cu 6.60 -2.31 -11.49"}, "run_times": ["relaxations with the learned potential PET-MAD, which propose the guest's sites, 4 runs (108 to 145 atoms): 190 to 491 s each on 16 vCPUs (AMD EPYC).", "r²SCAN relaxation, 3 runs (108 to 109 atoms): 95 to 154 s each on 8 vCPUs (AMD EPYC).", "r²SCAN single point, with a search for lower electronic states, in the DFT code, 2 runs (108 to 145 atoms): 36 to 105 s each on one H200.", "r²SCAN single point, with a search for lower electronic states, in the DFT code, 9 runs (108 to 146 atoms): 411 to 5,664 s each on 16 vCPUs (AMD EPYC, Intel Xeon).", "PBEsol stresses of the perfect crystal, for its lattice, in the DFT code (1 atoms): 4 s on 16 vCPUs (AMD EPYC).", "PBEsol single point, with a search for lower electronic states, in the DFT code, 3 runs (108 to 145 atoms): 22 to 41 s each on one H200.", "RPBE stresses of the perfect crystal, for its lattice, in the DFT code (1 atoms): 5 s on 16 vCPUs (AMD EPYC).", "RPBE single point, with a search for lower electronic states, in the DFT code, 2 runs (109 to 145 atoms): 30 to 56 s each on one H200.", "RPBE single point, with a search for lower electronic states, in the DFT code, 4 runs (108 to 146 atoms): 30 to 56 s each on one H100.", "r²SCAN relaxation, in which at least one calculation stopped for want of memory: 472 s on 8 vCPUs (AMD EPYC).", "r²SCAN relaxation, 2 runs (145 atoms): 14 to 30 s each on one H200.", "r²SCAN relaxation, 10 runs (145 to 146 atoms): 435 to 1,780 s each on 16 vCPUs (Intel Xeon).", "PBEsol single point, with a search for lower electronic states, in the DFT code, 3 runs (146 atoms): 39 to 55 s each on one H100.", "PBEsol single point, with a search for lower electronic states, in the DFT code (145 atoms): 1,084 s on 16 vCPUs (AMD EPYC).", "RPBE single point, with a search for lower electronic states, in the DFT code (145 atoms): 978 s on 16 vCPUs (AMD EPYC).", "r²SCAN relaxation, 5 runs (145 to 146 atoms): 19 to 31 s each on one H100.", "r²SCAN single point, with a search for lower electronic states, in the DFT code, 3 runs (146 atoms): 90 to 100 s each on one H100."]}